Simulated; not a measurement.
{"formula": "AgBi", "space_group": "P6_3/mmc", "property": "optical response and colour of a metal", "method": {"name": "r²SCAN+rVV10", "program": "dft", "known_error": "In our tests on 21 metals, its reflectance near 633 nm missed the measured one by 4 percentage points in the median, but by 19 to 28 in copper, TiN and AuAl₂, and in an earlier test by 38 in VN."}, "notes": ["The spectrum is that of independent particles, without local fields or spin–orbit coupling. The free electrons' damping isn't calculated, but taken as 0.1 eV. The transitions between bands are smeared by 0.1 eV, and their lifetimes, which would smooth peaks and dips, are left out.", "A reflectance is a flat surface's at normal incidence, and the colour is that of its mirror reflection in daylight. They and ε are means over polarisations. The film is free-standing and has that mean ε, and the sunlight is AM1.5G. The sphere is far smaller than the wavelength, and a value for a range is a mean over photon energy. The dip is the lowest clear local minimum from 390 to 750 nm, and its place is only rough.", "r²SCAN+rVV10 puts the filled d bands of Ag too high, so any transitions from them begin too low, in a true metal by some tenths of an eV.", "The lowest plasmon is taken as the first energy at which ε₁ rises through zero with an ε₂ under 2, or under 5 if that zero is sharp. The strongest peak of energy loss can lie far higher. Over 8 eV ε₁ often grazes zero, so the plasmon can be many eV wide, and another zero could have counted. Its energy hasn't been tested against measurement."], "structure": {"cell": {"a": 4.557, "c": 5.592}, "sites": [["Ag", "2a", 0, 0, 0], ["Bi", "2c", "1/3", "2/3", 0.25]], "relaxed_in": "r²SCAN+rVV10", "starting_structure": "a calculated one from the Alexandria database"}, "values": {"unscreened_plasma_energy_of_free_electrons_eV": 7.57, "least_unscreened_plasma_energy_over_polarisations_eV": 7.47, "polarisation_of_plasmon_and_onset": "none, as they are those of the mean ε", "lowest_plasmon_eV": 10.85, "interband_onset_eV": null, "reflectance_percent": {"450 nm": 68, "550 nm": 63, "633 nm": 75, "650 nm": 77}, "permittivity_at_633_nm": {"ε1": -13, "ε2": 9.7}, "dip_in_reflectance": {"wavelength_nm": 530, "reflectance_percent": 63}, "interband_ε2": {"0.5 eV": 67, "0.75 eV": 43, "1 eV": 30, "1.25 eV": 18, "1.5 eV": 13, "2 eV": 9.1, "3 eV": 7.0, "5 eV": 4.7}, "plasmonic_quality_−ε1/ε2_at_633_nm": 1.4, "colour_CIELAB": {"L*": 85, "a*": 6, "b*": -2, "C*": 6}, "sunlight_absorbed_by_an_opaque_piece_percent": 22, "daylight_through_a_10_nm_film_percent": 31, "width_of_hyperbolic_range_eV": 0.0, "absorption_of_a_small_sphere_in_water_um2_per_um3": {"400 to 700 nm": 19, "700 to 1350 nm": 2.3}, "mean_interband_ε2_from_800_to_2500_nm": 31}, "ground_state": {"method": "r²SCAN+rVV10", "program": "dft", "energy_above_hull_meV_per_atom": 115, "magnetic_order": "none"}, "notes_on_the_results": {"notes": ["The free electrons' plasma energy is 7.57 eV (7.5 across c and 7.8 along c). With the transitions between bands, the lowest plasmon lies at 10.85 eV, where the mean ε₁ rises through zero and ε₂, with the free electrons' part, is 1.2.", "Up to 8 eV, the mean ε₂ of the transitions between bands has local peaks of 13 at 2.4 eV and 5.7 at 5.7 eV. It is already over 1 at 0.3 eV, the lowest energy that is looked at, so no onset is given. A clear window, in which it stays under 1 just above the plasmon, is looked for only where the plasmon lies under 5 eV.", "At 633 nm, depending on the polarisation, it reflects 78% across c and 69% along c, a contrast of 9 points.", "The absorption of a small sphere of it in water has no strong, clear peak between 0.5 and 5 eV, but rises to 97 μm² per μm³ by 5 eV. The sphere's plasmon needs ε₁ near −3.5 and a small ε₂."]}, "run_times": {"this_property": ["r²SCAN+rVV10 single point with independent-particle optics (4 atoms, 800 k-points, 65 bands, k·p interpolation between the k-points): 41 s on 4 vCPUs (AMD EPYC)."]}}